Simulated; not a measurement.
{"formula": "Sr3Ni2Cu4P6", "space_group": "Immm", "property": "electric field gradients and quadrupole couplings", "method": {"name": "r²SCAN", "program": "our DFT code", "known_error": "In our tests on 74 crystals, 83 quadrupole couplings of various elements lay typically 10% from the measured ones, and within 25% four times in five, though small ones can be far off."}, "notes": ["The gradients are for atoms at rest. Vzz is the tensor's principal value of largest size. A coupling is the size of eQVzz/h, for the isotope's tabulated quadrupole moment Q (Stone, IAEA, INDC(NDS)-0833, 2021). A site's number counts its element's sites in the structure's order.", "The gradient at Ni is less sure than the known error says. In our repeats of gradients over 0.3 × 10²¹ V/m² that passed our other checks, our DFT code's and VASP's sizes differed by over a quarter at 17 of 48 sites of Ni and 12 of 44 of Ir, against 4% of all others."], "values": {"sites": {"Sr1": {"Vzz_1e21_V_per_m2": -0.49, "asymmetry": 0.11, "isotope": "87Sr", "quadrupole_coupling_size_MHz": 3.63, "highest_NQR_line_MHz": 0.605}, "Sr2": {"Vzz_1e21_V_per_m2": -0.55, "asymmetry": 0.35, "isotope": "87Sr", "quadrupole_coupling_size_MHz": 4.09, "highest_NQR_line_MHz": 0.674}, "Ni": {"Vzz_1e21_V_per_m2": 1.52, "asymmetry": 0.17, "isotope": "61Ni", "quadrupole_coupling_size_MHz": 5.96, "highest_NQR_line_MHz": 3.0}, "Cu": {"Vzz_1e21_V_per_m2": 1.85, "asymmetry": 0.34, "Vzz_axis": "at 67° to its shortest bond (to P)", "isotope": "63Cu", "quadrupole_coupling_size_MHz": 9.85, "highest_NQR_line_MHz": 5.02}, "P1": {"Vzz_1e21_V_per_m2": 5.92, "asymmetry": 0.23}, "P2": {"Vzz_1e21_V_per_m2": 3.33, "asymmetry": 0.01}}}, "structure": {"cell": {"a": 3.971, "b": 10.603, "c": 11.939}, "sites": [["Sr", "2a", 0, 0, 0], ["Sr", "4i", 0, 0, 0.3144], ["Ni", "4h", 0, 0.2231, 0.5], ["Cu", "8l", 0, 0.2621, 0.1602], ["P", "4g", 0, 0.3922, 0], ["P", "8l", 0, 0.3483, 0.3442]], "relaxed_in": "r²SCAN", "starting_structure": "a calculated one, made by putting other elements into a structure from the Materials Project or the Crystallography Open Database and relaxing it with the learned potential PET-OMat"}, "ground_state": {"method": "r²SCAN", "program": "our DFT code", "energy_above_hull_meV_per_atom": 41, "magnetic_order": "none"}, "notes_on_the_results": {"notes": ["By Löwdin's projections, Cu's d orbitals hold 9.68 electrons, and dxy + dx²−y² − (dxz + dyz)/2 − dz² is 0.00, with z along the axis of Vzz. These counts move charge from anions to cations, so they compare only between sites with like neighbours, and to about 0.03 electron. A positive imbalance makes Vzz more positive, but uneven p orbitals, which aren't counted, often outweigh it.", "At Sr1, Sr2, Ni, P1 and P2, a coarser mesh of k-points may change the gradient by up to a quarter, or by 0.04 × 10²¹ V/m² where it is small."]}, "run_times": {"this_property": ["Our DFT code, r²SCAN single point with electric field gradients, 2 runs (15 atoms): 13 s (375 k-points) and 26 s (768 k-points) on 16 vCPUs (AMD EPYC).", "Our DFT code, r²SCAN single point (15 atoms, 375 k-points): 20 s on 16 vCPUs (AMD EPYC).", "Together these used 16 vCPU-minutes."]}}